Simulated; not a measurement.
{"formula": "K3CrS4", "space_group": "Fmm2", "property": "band gap", "method": {"name": "HSE06, without phonons or spin–orbit coupling", "program": "dft", "known_error": "In our tests on 44 magnetic insulators of 3d metals, HSE06 missed the measured gap, mostly an edge of absorption, by 0.7 eV on average, and was usually too wide."}, "notes": ["The least direct gap is taken within one spin.", "HSE06 can open a false gap in a magnetic chalcogenide, pnictide or intermetallic compound of V, Cr, Fe, Co or Ni that is really a metal, or make a real gap far too wide: in one of our tests three times the measured one.", "Coordinates of k are in the reciprocal axes of the conventional cell.", "The remaining notes are on the crystal's structure and ground state.", "Without a U, r²SCAN+rVV10 can turn an insulating sulfide or selenide with moments into a metal, as r²SCAN did GaV₄S₈ in our tests, though most such metals had no gap in HSE06 either.", "r²SCAN+rVV10 can give a metal moments that are too large, or that the real one lacks, and can choose the wrong order."], "structure": {"cell": {"a": 9.652, "b": 11.637, "c": 7.638}, "sites": [["K", "4a", 0, 0, 0], ["K", "8b", 0.25, 0.25, 0.0757], ["Cr", "4a", 0, 0, 0.4965], ["S", "8c", 0, 0.1545, 0.3418], ["S", "8d", 0.1765, 0, 0.6607]], "relaxed_in": "r²SCAN+rVV10", "starting_structure": "a calculated one, made by putting other elements into a structure from the Materials Project or the Crystallography Open Database and relaxing it with the learned potential PET-OMat"}, "values": {"band_gap_eV": 0.78, "gap_type": "indirect", "valence_top_at": "Γ", "conduction_bottom_at": "zone-boundary point k = (0, 0, 1)", "least_direct_gap_eV": 1.19, "least_direct_gap_at": "zone-boundary point k = (0, 0, 1)"}, "ground_state": {"method": "r²SCAN+rVV10", "program": "dft", "energy_above_hull_meV_per_atom": 87, "band_gap_eV": 0.0, "magnetic_order": "ferromagnetic"}, "notes_on_the_results": {"notes": ["Both edges belong to the majority spin.", "The structure was relaxed as a metal's, since r²SCAN+rVV10 leaves it no gap.", "The remaining notes are on the crystal's structure and ground state.", "The crystal's relaxation began in space group I-43m with 8 atoms in the primitive cell, and didn't keep that symmetry.", "Another structure of this formula, one from Alexandria in space group Pnma, lies 48 meV per atom below the crystal."]}, "run_times": {"this_property": ["HSE06 single point with band energies, 2 runs (8 atoms, 105 k-points, bands at 7 k-points, spin-polarised): 67 to 71 s each on 16 vCPUs (Intel Xeon).", "PBEsol+U single point, 4 runs (8 atoms, 16 k-points, spin-polarised): 9 to 12 s each on 4 vCPUs (Intel Xeon), summing to 39 s.", "PBEsol+U search for the lowest filling of the orbitals (8 atoms, 16 k-points, spin-polarised, light settings): 90 s on 4 vCPUs (Intel Xeon).", "Together these used 45 vCPU-minutes."]}}